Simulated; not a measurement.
{"formula": "MgSiO3", "space_group": "C2/c", "property": "surface energy and band edges", "of": {"face": "(0 0 1)", "termination": "O, with 2 O at 0.22 Å beneath it as cut"}, "method": {"name": "r²SCAN on a slab", "program": "dft"}, "notes": ["The cut breaks 9.1 Mg–O (2.04 to 2.06 Å) and 4.6 Si–O (1.67 Å) bonds per nm², for the two new faces together.", "The slab is bare and stoichiometric. A learned potential (PET-OMat) chose its cut and starting positions, from which r²SCAN relaxed it, with its middle held.", "The remaining notes are on the crystal's structure and ground state.", "The gap in r²SCAN is typically 20 to 30% too narrow, by our tests."], "caution": "Some of these results are doubtful; see the notes after them.", "values": {"surface_energy_J_per_m2": null, "ionisation_energy_eV": null, "electron_affinity_eV": null}, "structure": {"cell": {"a": 10.064, "b": 8.719, "c": 5.309, "beta": 112.5}, "sites": [["Mg", "4e", 0, 0.0976, 0.25], ["Mg", "4e", 0, 0.7378, 0.25], ["Si", "8f", 0.2081, 0.4097, 0.2039], ["O", "8f", 0.1183, 0.0931, 0.6647], ["O", "8f", 0.1222, 0.2521, 0.1579], ["O", "8f", 0.1513, 0.4709, 0.8827]], "relaxed_in": "r²SCAN", "starting_structure": "a calculated one from the Materials Project", "slab": {"atoms": 100, "thickness_A": 24.5, "surface_cell": {"a": 6.66, "b": 6.66, "gamma": 98.2}}}, "ground_state": {"method": "r²SCAN", "program": "dft", "energy_above_hull_meV_per_atom": 7, "magnetic_order": "none"}, "notes_on_the_results": {"notes": ["More than 3.5 Å below the face, neighbouring atoms move 0.8 Å against each other as the slab relaxes, so it may no longer be a piece of this crystal. So its figures are unreliable, and none is given as a value.", "The remaining notes are on the crystal's structure and ground state.", "The crystal lies 7 meV per atom above another structure of this formula, a measured one (COD 1548551) in space group P2_1/c."], "on_the_method": {"known_error": "None applies, since it gives no value."}}, "run_times": {"this_property": ["The learned potential PET-OMat, first guess at the structure, which DFT may not use (20 atoms): 9 s on 4 vCPUs (Intel Xeon).", "The learned potential PET-OMat, screening and relaxations of candidate slabs, 3 runs (at most 128 atoms): from 4.3 min (1 face) to 16 min (13 faces) on 16 vCPUs (AMD EPYC), summing to 25 min.", "r²SCAN relaxation in a fixed cell (40 atoms, 12 k-points, cell with vacuum, 5 steps): 3 s on one H100 GPU.", "r²SCAN relaxation in a fixed cell, 5 runs (cell with vacuum): from 13 s (60 atoms, 8 k-points, 5 steps) to 55 s (100 atoms, 9 k-points, 10 steps) on 16 vCPUs (AMD EPYC), summing to 2.3 min.", "r²SCAN single point, 7 runs (cell with vacuum): from 10 s (60 atoms, 6 k-points) to 42 s (100 atoms, 16 k-points) on 16 vCPUs, summing to 2.4 min.", "r²SCAN single point, 4 runs: from 7 s (20 atoms, 4×4×4 k-mesh) to 12 s (40 atoms, 6 k-points, cell with vacuum) on 4 vCPUs (AMD EPYC), summing to 35 s.", "r²SCAN single point with band energies, 3 runs (cell with vacuum): from 39 s (60 atoms, 16 k-points, bands at 29 k-points) to 73 s (100 atoms, 16 k-points, bands at 20 k-points) on 16 vCPUs (AMD EPYC), summing to 2.9 min.", "r²SCAN single point with band energies, 2 runs (20 atoms, bands at 1 k-point): 5 s (30 k-points) and 6 s (36 k-points) on 4 vCPUs (AMD EPYC).", "HSE06 single point with band energies (20 atoms, 30 k-points, bands at 1 k-point): 16 s on 16 vCPUs (AMD EPYC).", "HSE06 single point, 2 runs (6 k-points, cell with vacuum): 3.6 min (40 atoms) and 5.8 min (60 atoms) on 16 vCPUs (AMD EPYC).", "Together these used 11 vCPU-hours and 3 s of an H100.", "These runs were for 3 cuts of its faces together."]}}